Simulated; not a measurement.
{"formula": "Tl2RuBr2Cl4", "space_group": "C2/m", "property": "effective masses", "method": {"name": "r²SCAN+rVV10 without spin–orbit coupling or phonons, as the bare bands' conductivity masses, averaged over each edge's carriers at 300 K", "program": "The DFT code and BoltzTraP2 26.3.1", "known_error": "We have no test on magnets, whose masses depend strongly on the functional."}, "notes": ["A carrier's mass is the harmonic mean over directions.", "The distance to the next band is the least at one k-point, among the states within 0.1 eV of the edge.", "Spin–orbit coupling on its heavy atoms can change the masses markedly.", "The moments are held in their order, which a real crystal may have lost at 300 K. Another order, even of nearly the same energy, can halve or double a heavy mass.", "The remaining notes are on the crystal's structure and ground state.", "Without a U, the gap in r²SCAN+rVV10 of a compound with moments on an open d shell can be several times too narrow.", "The magnetic orders were compared without spin–orbit coupling, which is strong on Ru, and can change which is lowest.", "r²SCAN+rVV10 can choose the wrong magnetic order, or give one to a crystal that really has none."], "caution": "Some of these results are doubtful; see the notes after them.", "structure": {"cell": {"a": 9.701, "b": 10.256, "c": 6.812, "beta": 135.18}, "sites": [["Tl", "4h", 0, 0.2466, 0.5], ["Ru", "2a", 0, 0, 0], ["Br", "4g", 0, 0.2433, 0], ["Cl", "4i", 0.2086, 0, 0.48], ["Cl", "4i", 0.2671, 0, 0.0583]], "relaxed_in": "r²SCAN+rVV10", "starting_structure": "a calculated one from the Alexandria database"}, "values": {"electron_mass_mₑ": 2.7, "electron_masses_by_direction_mₑ": {"at 8° from c": 1.7, "along b": 3.4, "at 8° from the normal to the bc plane": 4.5}, "electron_density_of_states_mass_mₑ": 2.4, "effective_density_of_conduction_states_at_300_K_per_cm3": 9.4e+19, "distance_to_the_next_conduction_band_of_its_spin_eV": 0.08, "hole_mass_mₑ": 2.7, "hole_masses_by_direction_mₑ": {"at 4° from a": 1.7, "along b": 2.2, "at 4° from the normal to the ab plane": 21}, "hole_density_of_states_mass_mₑ": 3.9, "effective_density_of_valence_states_at_300_K_per_cm3": 1.9e+20, "distance_to_the_next_valence_band_of_its_spin_eV": 0.44}, "ground_state": {"method": "r²SCAN+rVV10", "program": "dft", "energy_above_hull_meV_per_atom": 0, "magnetic_order": "antiferromagnetic"}, "notes_on_the_results": {"notes": ["The gap of these bands, 0.17 eV, is well under HSE06's, 1.26, so their edges may be other states than the real ones, or have other shapes.", "The magnetic cell is twice as large as the crystal's primitive cell. That folds the bands, so the next band can be the same one, brought from another wavevector."]}, "run_times": {"this_property": ["r²SCAN+rVV10 single point with band energies, 5 runs (18 atoms, 192 k-points, spin-polarised): from 70 s (bands at 56 k-points) to 2.0 min (bands at 300 k-points) on 16 vCPUs, summing to 7.5 min.", "BoltzTraP2, band interpolation and Boltzmann transport (18 atoms, 8 bands, 580 irreducible k-points): 4 s on 4 vCPUs (Intel Xeon).", "Together these used 2.0 vCPU-hours."]}}